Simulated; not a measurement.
{"formula": "Bi4SeS5", "space_group": "C2/m", "property": "surface energy and band edges", "of": {"face": "(2 0 1)", "termination": "half a plane of Se, with S at 0.97 Å beneath it as cut"}, "method": {"name": "r²SCAN+rVV10 on a slab, with HSE06 for the band edges that are marked so", "program": "dft", "known_error": "In our tests on ten faces, ionisation energies were on average 0.4 eV off in HSE06 and 0.8 in r²SCAN, and up to 1.1 and 1.7 too low (MgO), and seven faces' affinities 0.3 and 0.4 eV off on average, and up to 0.9 and 1.2; the surface energy is untested."}, "notes": ["The cut leaves half of one plane on each side, and a face that ends in a whole plane can have very different values.", "The cut breaks 5.5 Bi–Se (2.99 to 3.10 Å) and 3.6 Bi–S (3.03 Å) bonds per nm², for the two new faces together.", "The slab is bare and stoichiometric. A learned potential (PET-OMat) chose its cut and starting positions, from which r²SCAN+rVV10 relaxed it, with its middle held. A reconstruction may have been missed.", "The remaining notes are on the crystal's structure and ground state.", "The ground state's two gaps alone don't show whether spin–orbit coupling has inverted the bands.", "Without spin–orbit coupling, the gap in r²SCAN+rVV10 of a compound of Pb, Bi or Po can be far wider than the real one, as it is in PbTe and Bi₂Te₃.", "With spin–orbit coupling a gap in r²SCAN+rVV10 is usually too narrow, unless the bands are inverted, so it needn't be nearer the real one than the gap without."], "caution": "Some of these results are doubtful; see the notes after them.", "values": {"surface_energy_J_per_m2": 0.31, "ionisation_energy_eV": 5.76, "electron_affinity_eV": 5.03, "ionisation_energy_hse06_eV": 5.97, "electron_affinity_hse06_eV": 4.98, "gap_at_face_eV": 0.72, "tensile_surface_stress_averaged_over_directions_N_per_m": 0.3, "outer_atoms_move_out_from_slab_middle_A": {"Se": 0.01}}, "structure": {"cell": {"a": 17.618, "b": 4.066, "c": 8.15, "beta": 105.84}, "sites": [["Bi", "4i", 0.1827, 0, 0.1146], ["Bi", "4i", 0.4844, 0, 0.7229], ["Se", "2a", 0, 0, 0], ["S", "2c", 0, 0, 0.5], ["S", "4i", 0.3377, 0, 0.1353], ["S", "4i", 0.3327, 0, 0.6524]], "relaxed_in": "r²SCAN+rVV10", "starting_structure": "a calculated one from the Alexandria database", "slab": {"atoms": 80, "thickness_A": 20.4, "surface_cell": {"a": 8.13, "b": 13.69, "gamma": 81.5}}}, "ground_state": {"method": "r²SCAN+rVV10", "program": "dft", "energy_above_hull_meV_per_atom": 102, "magnetic_order": "none"}, "notes_on_the_results": {"notes": ["The values leave out spin–orbit coupling, which takes the crystal's gap from 0.72 to 0.24 eV, and can move both band edges. If it inverts the bands, the real face may have states that cross the gap."]}, "run_times": {"this_property": ["The learned potential PET-OMat, first guess at the structure, which DFT may not use (10 atoms): 11 s on 4 vCPUs (AMD EPYC).", "The learned potential PET-OMat, screening and relaxations of candidate slabs, 3 runs (at most 128 atoms): from 80 s (1 face) to 10 min (16 faces) on 16 vCPUs (AMD EPYC), summing to 13 min.", "r²SCAN+rVV10 relaxation in a fixed cell, 6 runs (cell with vacuum): from 51 s (40 atoms, 9 k-points, 8 steps) to 2.0 min (60 atoms, 6 k-points, 11 steps) on 16 vCPUs (AMD EPYC), summing to 8.6 min.", "r²SCAN+rVV10 single point, 12 runs: from 11 s (10 atoms, 144 k-points) to 81 s (80 atoms, 12 k-points, cell with vacuum) on 16 vCPUs (AMD EPYC), summing to 7.0 min.", "r²SCAN+rVV10 single point with band energies, 3 runs (cell with vacuum): from 81 s (60 atoms, 12 k-points, bands at 14 k-points) to 2.6 min (80 atoms, 12 k-points, bands at 17 k-points) on 16 vCPUs (AMD EPYC), summing to 5.7 min.", "r²SCAN+rVV10 single point with band energies, 2 runs (10 atoms, 80 k-points, bands at 1 k-point): 11 to 12 s each on 4 vCPUs (AMD EPYC).", "HSE06 single point with band energies (10 atoms, 80 k-points, bands at 7 k-points): 45 s on 16 vCPUs (Intel Xeon).", "HSE06 single point, 3 runs (4 k-points, cell with vacuum): from 86 s (40 atoms) to 4.2 min (60 atoms) on 16 vCPUs (AMD EPYC), summing to 7.1 min.", "Together these used 11 vCPU-hours.", "These runs were for 3 cuts of its faces together."]}}